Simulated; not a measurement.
{"formula": "BaTaO2N", "space_group": "P4/mmm", "property": "effective masses", "method": {"name": "r²SCAN without spin–orbit coupling or phonons, as the bare bands' conductivity masses, averaged over each edge's carriers at 300 K", "program": "The DFT code and BoltzTraP2 26.3.1"}, "notes": ["A carrier's mass is the harmonic mean over directions.", "The distance to the next band is the least at one k-point, among the states within 0.1 eV of the edge.", "Spin–orbit coupling on its heavy atoms can change the masses markedly."], "caution": "Some of these results are doubtful; see the notes after them.", "values": {"electron_mass_mₑ": 0.45, "electron_masses_by_direction_mₑ": {"in the ab plane": 0.31, "along c": 4.5}, "electron_density_of_states_mass_mₑ": 0.74, "effective_density_of_conduction_states_at_300_K_per_cm3": 1.6e+19, "conduction_bottom_at": "Γ", "distance_to_the_next_conduction_band_eV": 0.08, "hole_mass_mₑ": 0.38, "hole_masses_by_direction_mₑ": {"in the ab plane": 1.2, "along c": 0.16}, "hole_density_of_states_mass_mₑ": 0.54, "effective_density_of_valence_states_at_300_K_per_cm3": 1e+19, "valence_top_at": "Γ", "distance_to_the_next_valence_band_eV": 0.2}, "structure": {"cell": {"a": 4.101, "c": 4.104}, "sites": [["Ba", "1a", 0, 0, 0], ["Ta", "1d", 0.5, 0.5, 0.5], ["O", "2e", 0, 0.5, 0.5], ["N", "1c", 0.5, 0.5, 0]], "relaxed_in": "r²SCAN", "starting_structure": "a calculated one from the Materials Project"}, "ground_state": {"method": "r²SCAN", "program": "dft", "energy_above_hull_meV_per_atom": 76, "magnetic_order": "none"}, "notes_on_the_results": {"notes": ["The gap of these bands, 0.72 eV, is well under HSE06's with spin–orbit coupling, 1.44, so a light band's mass is probably too light.", "The remaining notes are on the crystal's structure and ground state.", "The crystal lies 76 meV per atom above another structure of this formula, one from our own calculations in space group P3_121.", "At its size, the gap in r²SCAN is typically 20 to 40% too narrow, by our tests, and can be under half the real one."], "on_the_method": {"known_error": "These bands' gap is far from HSE06's, which our tests don't cover, and a light band's mass can then be off by a factor of two or more."}}, "run_times": {"this_property": ["r²SCAN single point with band energies, 6 runs (5 atoms, 320 k-points): from 7 s (bands at 251 k-points) to 11 s (bands at 320 k-points) on 4 vCPUs (AMD EPYC), summing to 52 s.", "BoltzTraP2, band interpolation and Boltzmann transport (5 atoms, 6 bands, 768 irreducible k-points): 56 s on 4 vCPUs (Intel Xeon).", "Together these used 7.2 vCPU-minutes."]}}